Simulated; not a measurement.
{"formula": "Sr2PtIn2", "space_group": "C2/m", "property": "electric field gradients and quadrupole couplings", "method": {"name": "r²SCAN", "program": "dft", "known_error": "These runs use's own PAW data, which differ from the ground state's."}, "notes": ["The gradients are for atoms at rest. Vzz is the tensor's principal value of largest size. A coupling is the size of eQVzz/h, for the isotope's tabulated quadrupole moment Q (Stone, IAEA, INDC(NDS)-0833, 2021). A site's number counts its element's sites in the structure's order.", "Spin–orbit coupling is left out, which can move the gradients at and beside Pt and In. In our tests it moved some heavy elements' by next to nothing, and Bi's in Bi₂Se₃ by over half.", "We haven't compared a gradient at Pt with measurement, so the known error doesn't cover it."], "caution": "Some of these results are doubtful; see the notes after them.", "structure": {"cell": {"a": 11.931, "b": 4.449, "c": 12.098, "beta": 113.84}, "sites": [["Sr", "4i", 0.0092, 0, 0.1649], ["Sr", "4i", 0.1927, 0, 0.6228], ["Pt", "4i", 0.3057, 0, 0.1762], ["In", "4i", 0.3161, 0, 0.9444], ["In", "4i", 0.4778, 0, 0.6152]], "relaxed_in": "r²SCAN", "starting_structure": "a calculated one from the Alexandria database"}, "values": {"sites": {"Sr1": {"Vzz_1e21_V_per_m2": 4.14, "asymmetry": 0.63, "isotope": "87Sr", "quadrupole_coupling_size_MHz": 30.5, "highest_NQR_line_MHz": 4.92}, "Sr2": {"Vzz_1e21_V_per_m2": -1.84, "asymmetry": 0.57, "isotope": "87Sr", "quadrupole_coupling_size_MHz": 13.6, "highest_NQR_line_MHz": 2.2}, "Pt": {"Vzz_1e21_V_per_m2": -15.3, "asymmetry": 0.58, "Vzz_axis": "towards a neighbouring In"}, "In1": {"Vzz_1e21_V_per_m2": 6.88, "asymmetry": 0.67, "isotope": "115In", "quadrupole_coupling_size_MHz": 128, "highest_NQR_line_MHz": 20.6}, "In2": {"Vzz_1e21_V_per_m2": 12.7, "asymmetry": 0.38, "isotope": "115In", "quadrupole_coupling_size_MHz": 237, "highest_NQR_line_MHz": 39.1}}}, "ground_state": {"method": "r²SCAN", "program": "dft", "energy_above_hull_meV_per_atom": 35, "magnetic_order": "none"}, "notes_on_the_results": {"notes": ["By Löwdin's projections in the DFT code, Pt's d orbitals hold 9.13 electrons, and dxy + dx²−y² − (dxz + dyz)/2 − dz² is +0.06, with z along the axis of Vzz. These counts move charge from anions to cations, so they compare only between sites with like neighbours, and to about 0.03 electron. A positive imbalance makes Vzz more positive, but uneven p orbitals, which aren't counted, often outweigh it.", "The gradient at Pt is what is left of large parts that cancel.", "At Sr1, Sr2, In1 and In2, a coarser mesh of k-points may change the gradient by up to a quarter, or by 0.04 × 10²¹ V/m² where it is small."]}, "run_times": {"this_property": ["r²SCAN single point with electric field gradients (10 atoms, 1,512 k-points): 35 s on 16 vCPUs (Intel Xeon).", "r²SCAN single point with electric field gradients on a coarser k-mesh as a check (10 atoms, 675 k-points): 2.5 min on 4 vCPUs (Intel Xeon).", "r²SCAN single point (10 atoms, 400 k-points): 23 s on 16 vCPUs (AMD EPYC).", "Together these used 26 vCPU-minutes."]}}